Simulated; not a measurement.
{"formula": "V2O3(SeO3)2", "space_group": "P2_1/c", "property": "point defect", "of": {"defect": "W on V's site", "site": ["V", "4e", 0.0385, 0.1688, 0.4253]}, "method": {"name": "HSE06 supercell at one k-point, with the atoms held where r²SCAN+rVV10 left them after a search in PBEsol, and corrected for its size", "program": "VASP 6.6.1, with our DFT code for the band gap and the permittivities, and pydefect 0.10.1 for the correction"}, "notes": ["Charges from +1 to −1 were calculated, in a supercell of 104 atoms whose images lie 9.9 Å apart. There, at one mean-value k-point, away from Γ, VASP relaxed eleven defect structures with PBEsol, and then, with r²SCAN+rVV10, the best at each charge that the defect held. A relaxation stops, often at its first step in the second functional, once it is predicted to gain under 4 meV more in the first or 8 meV in the second, and that gain is counted. One that runs out of steps may have up to 50 meV left. The size correction (after Kumagai and Oba) uses a static permittivity of 5 to 26 by axis. Of two sites it is on the one that is lowest at a charge of +1, by 0.15 eV in PBEsol. Its other charges were started only there, and on another site its levels may differ.", "Only the nearest neighbours are listed, so longer bonds may be left out.", "In such a compound of V, HSE06's gap may be too wide as well as too narrow, and the levels' depths err with it.", "The remaining notes are on the crystal's structure and ground state.", "In our tests on thirteen oxides of pentavalent V, the gap in r²SCAN was from 13% narrower than the measured one to 30% wider, and more often wider."], "caution": "Some of these results are doubtful; see the notes after them.", "structure": {"cell": {"a": 7.046, "b": 7.008, "c": 13.91, "beta": 101.2}, "sites": [["V", "4e", 0.0385, 0.1688, 0.4253], ["V", "4e", 0.388, 0.1286, 0.6313], ["Se", "4e", 0.0435, 0.72, 0.3581], ["Se", "4e", 0.4016, 0.6787, 0.6266], ["O", "4e", 0.0643, 0.537, 0.8412], ["O", "4e", 0.0918, 0.6967, 0.4829], ["O", "4e", 0.1708, 0.1707, 0.8932], ["O", "4e", 0.1864, 0.0618, 0.5305], ["O", "4e", 0.2023, 0.7355, 0.1656], ["O", "4e", 0.2025, 0.1924, 0.1654], ["O", "4e", 0.4672, 0.0974, 0.766], ["O", "4e", 0.4717, 0.7281, 0.4073], ["O", "4e", 0.4924, 0.1029, 0.3867]], "relaxed_in": "r²SCAN+rVV10", "starting_structure": "a calculated one from the Materials Project"}, "values": {"host_band_gap_eV": 3.3, "stable_charges": [1, 0], "transition_levels": [{"charges": "+1/0", "above_valence_band_eV": 2.34, "below_conduction_band_eV": 0.96}]}, "ground_state": {"method": "r²SCAN+rVV10", "program": "our DFT code", "energy_above_hull_meV_per_atom": 0, "magnetic_order": "none"}, "notes_on_the_results": {"notes": ["VASP then ran HSE06 on two of the defect's structures and on the perfect cell, with the atoms held. Those are the states that were stable in r²SCAN or might become so, with any other spin that lay lowest in PBEsol but that neither of the two could hold, and the hybrid hasn't tested any other charge. The valence-band top is the perfect cell's highest level, moved by r²SCAN's step from its k-point to the true top, and the gap of 3.3 eV is HSE06's by our DFT code.", "As the Fermi level rises through the gap, the defect's charge goes from +1 to 0. (+1/0) lies 2.34 eV above the valence-band top and 0.96 eV below the conduction-band bottom. No negative state was found to be stable in the gap.", "Counting from the valence-band top, the study from r²SCAN+rVV10's energies, in the same gap, has (+1/0) at 2.42 eV.", "At a charge of +1, it has 5 O at 1.71 to 2.00 Å, where V had 5 O at 1.58 to 1.97 Å. At a charge of 0, with one unpaired electron and 55% of the atoms' spin on one V, it has 5 O at 1.71 to 1.99 Å, where V had 5 O at 1.58 to 1.97 Å.", "At a charge of 0, HSE06 leaves a force of 1.8 eV/Å, net of any in the perfect cell, on an atom, so that state might gain up to some tenths of an eV by relaxing.", "Where W has a partly filled d or f shell, its levels are less sure, since its structures and spins come from semilocal functionals, and a hybrid too can misplace such a shell. At a charge of −1 the extra electrons spread widely from each of the search's usual starting structures that settled in PBEsol, whose conduction band lies too low. So four distorted starting structures were relaxed again at a k-point where that band lies 0.06 eV higher. None gave a settled structure with those electrons localised in the gap. A DX centre isn't ruled out.", "The remaining notes are on the crystal's structure and ground state.", "Learned potentials relaxed some other structures of this formula and put them higher, and DFT didn't calculate them, so one may still be lower."], "on_the_method": {"known_error": "Twenty donors' levels were 0.13 eV from measured ones on average, but the eight deeper than 0.1 eV were 0.3 off and the worst 1.2."}}, "run_times": {"this_property": ["Our DFT code, r²SCAN single point, 2 runs (52 atoms): 10 s (18 k-points) and 24 s (72 k-points) on 16 vCPUs (AMD EPYC).", "Our DFT code, r²SCAN single point with band energies, 3 runs (52 atoms): from 13 s (18 k-points, bands at 5 k-points) to 37 s (18 k-points, bands at 66 k-points) on 16 vCPUs (AMD EPYC), summing to 64 s.", "Our DFT code, HSE06 single point (52 atoms, 18 k-points): 4.8 min on 32 vCPUs (AMD EPYC).", "Our DFT code, r²SCAN DFPT Γ-point phonons, permittivity and Born charges with their ground state (52 atoms, 24 k-points, further k-points of its own for the field's response): 5.8 min on 16 vCPUs (AMD EPYC).", "pydefect, finite-size charge corrections, 11 runs: 2 to 4 s each on 4 vCPUs (AMD EPYC), summing to 31 s.", "Its runs, timed or not, include those on the perfect crystal, and the semilocal search for the defect's structures."]}}